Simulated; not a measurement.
{"formula": "MnIr3", "space_group": "Pmmn", "property": "Bader charges", "method": {"name": "r²SCAN, with Bader's analysis of the density", "program": "our DFT code", "known_error": "In our tests on over 100 crystals, our DFT code's and VASP's mean charges of an element differed by 0.01 e in the median, and by about 0.3 e at most, in perchlorates, where our DFT code's match a calculation with all the electrons."}, "notes": ["Sites are numbered by element in the order of the structure's list, and are given only where an element's atoms differ by 0.05 e or more.", "A Bader charge is not an oxidation state: in a salt it's usually smaller, and in an alloy it also counts how the atoms share the space.", "Our own script averages the atoms' charges, and gives any maximum of the density on a bond between two like atoms of a non-metal or metalloid to those atoms.", "Electrons between the atoms, as in an electride, count as an atom's unless the density has a maximum there.", "The values leave out spin–orbit coupling.", "The remaining notes are on the crystal's structure and ground state.", "r²SCAN can give a metal moments that are too large, or that the real one lacks, and can choose the wrong order."], "caution": "The crystal's structure or ground state is in some doubt; see the notes after the results.", "structure": {"origin_choice": 2, "cell": {"a": 4.351, "b": 5.449, "c": 4.696}, "sites": [["Mn", "2a", 0.25, 0.25, 0.1649], ["Ir", "2b", 0.25, 0.75, 0.1635], ["Ir", "4e", 0.25, 0.5011, 0.6679]], "relaxed_in": "r²SCAN", "starting_structure": "a calculated one from the Alexandria database"}, "values": {"mean_charges_e": {"Mn": 0.98, "Ir": -0.33}, "charges_of_unlike_sites_e": {"Ir1": -0.29, "Ir2": -0.34}, "mean_basin_volumes_Å3": {"Mn": 9.0, "Ir": 15.6}}, "ground_state": {"method": "r²SCAN", "program": "our DFT code", "energy_above_hull_meV_per_atom": 58, "magnetic_order": "antiferromagnetic"}, "notes_on_the_results": {"notes": ["The remaining notes are on the crystal's structure and ground state.", "Another structure of this formula, one built by analogy with a form of FeIr₃, in space group I4/mmm, lies 42 meV per atom below the crystal."]}, "run_times": {"this_property": ["Our DFT code, r²SCAN single point with Bader charges (16 atoms, 432 k-points, spin-polarised): 36 s on 16 vCPUs (AMD EPYC)."]}}